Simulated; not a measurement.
{"formula": "CaLaTiO4", "space_group": "Aem2", "property": "orbital make-up of the electronic states", "method": {"name": "r²SCAN+U (U = 1.4 eV on Ti), with Löwdin's projections of the states", "program": "our DFT code", "known_error": "In our tests on eleven compounds of Cr to Ni, VASP's U, which acts on other orbitals than our DFT code's, gave the d states 1 to 9 points more of the valence edge, in one made the lowest empty state another band's, and moved the d states' centre up by up to 0.4 eV and the anion's p down by up to 0.6 in the five where those were compared, while another choice of orbitals often changes a share by 10 to 60% of itself."}, "notes": ["Our DFT code projects the states on free atoms' orbitals, made orthogonal by Löwdin's method, and our own script averages over energy, so counts and shares are approximate.", "A shell's centre is the mean energy of the middle 80% of its filled states, over all its element's atoms, and its marks are the means around their 10% and 90% points. Its count includes its share of the bonds, so a formally empty shell has one too.", "What a shell has below the lowest energy that is counted, as in the 2s bands of N, O and F, is left out, so its count can be short.", "Energies are from the valence-band top, and states are counted down to −12 eV. A shell may have gaps between its marks, so its centre is a mean and needn't be a level. Weight in a distant band can pull a mark far out, and the centre too.", "The U lowers the filled states of the shell that it acts on and raises the empty ones, so these figures depend on its size.", "The shares of the highest filled and the lowest empty state are means over any states that are degenerate with them. Those within 0.3 eV can differ, since a flatter band nearby can outweigh that state.", "The rest of the states lies in shells that aren't named, such as most elements' outer s, or in no orbital, as between the atoms. Most metals' empty p shells aren't projected on, so their neighbours' counts and shares take in part of that weight.", "The empty d shell of Ca is projected on for the shares, and not for the counts.", "The d shells of Ca and La are wide enough to take in part of the neighbours' states, so their weight in the filled states can be too high.", "The f shell of La is empty in the free atom, so its count is mixed in from other states, and its weight in the filled states depends much on the projection.", "r²SCAN puts the empty f levels of La too low, so their share of the lowest empty states can be too high.", "The remaining notes are on the crystal's structure and ground state.", "r²SCAN+U can choose the wrong magnetic order, or give one to a crystal that really has none.", "A U can give moments to a compound with one d electron that really has none, as it does the metal SrVO₃, and VO₂, whose ions really pair.", "With a U, an order of the d orbitals can distort a crystal far more than it really does."], "caution": "The crystal's structure or ground state is in some doubt; see the notes after the results.", "structure": {"cell": {"a": 5.577, "b": 5.606, "c": 12.089}, "sites": [["Ca", "4c", 0.2267, 0.25, 0], ["La", "4c", 0.2657, 0.25, 0.2859], ["Ti", "4c", 0.2523, 0.25, 0.6361], ["O", "4a", 0, 0, 0.1609], ["O", "4b", 0.5, 0, 0.1214], ["O", "4c", 0.1869, 0.25, 0.4692], ["O", "4c", 0.3046, 0.25, 0.8144]], "relaxed_in": "r²SCAN+U (U = 1.4 eV on Ti)", "starting_structure": "a calculated one from the Alexandria database"}, "values": {"filled_shells": {"La 5d": {"electrons_per_atom": 1.2, "centre_eV": -5.34, "lower_mark_eV": -6.6, "upper_mark_eV": -3.9}, "La 4f": {"electrons_per_atom": 0.2, "centre_eV": -4.48, "lower_mark_eV": -6.0, "upper_mark_eV": -2.0}, "Ti 3d": {"electrons_per_atom": 2.2, "centre_eV": -3.87, "lower_mark_eV": -6.7, "upper_mark_eV": -0.1}, "O 2p": {"electrons_per_atom": 5.0, "centre_eV": -4.98, "lower_mark_eV": -6.5, "upper_mark_eV": -3.8}}, "shares_within_0.3_eV_of_the_valence_band_top_percent": {"Ti 3d": 77, "O 2p": 14, "La 5d": 4, "La 4f": 2, "Ca 3d": 2, "the rest": 1}, "shares_within_0.3_eV_of_the_conduction_band_bottom_percent": {"Ti 3d": 69, "La 5d": 11, "La 4f": 8, "O 2p": 6, "Ca 3d": 5, "the rest": 2}, "shares_of_the_highest_filled_state_percent": {"Ti 3d": 76, "O 2p": 16, "La 4f": 3, "La 5d": 2, "Ca 3d": 1, "the rest": 1}, "shares_of_the_lowest_empty_state_percent": {"Ti 3d": 60, "La 5d": 22, "La 4f": 7, "Ca 3d": 7, "O 2p": 3, "the rest": 1}}, "ground_state": {"method": "r²SCAN+U", "program": "our DFT code", "energy_above_hull_meV_per_atom": 77, "magnetic_order": "antiferromagnetic"}, "notes_on_the_results": {"notes": ["The remaining notes are on the crystal's structure and ground state.", "The crystal's relaxation began in space group I4mm with 7 atoms in the primitive cell, and didn't keep that symmetry.", "The pattern of the opposed spins is in doubt, since the order that was lowest in rougher runs seems to lack a change of structure by which the ground state gained.", "Against the structure on which the magnetic orders were first compared, the lowest one's relaxation strains the crystal by up to 2.9% and shifts atoms by up to 0.34 Å.", "The electrons with a U may settle in several states, and this is the lowest that a search found in this cell."]}, "run_times": {"this_property": ["Our DFT code, r²SCAN+U single point with density of states, 2 runs (28 atoms, 6×6×6 k-mesh, 11×11×11 k-mesh for the density of states, spin-polarised): 7.0 to 8.5 min each on 16 vCPUs (AMD EPYC).", "Of these, the runs added for the analysis of the shells (methods run: r²SCAN+U) used 2.3 vCPU-hours.", "Of these, the runs added for the analysis of the band edges (methods run: r²SCAN+U) used 1.9 vCPU-hours.", "A calculation may also rest on runs that weren't added for it."]}}